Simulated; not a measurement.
{"formula": "Mg2TiTa2O8", "space_group": "C2/c", "property": "orbital make-up of the electronic states", "method": {"name": "r²SCAN+U (U = 1.4 eV on Ti), with Löwdin's projections of the states", "program": "our DFT code", "known_error": "In our tests on eleven compounds of Cr to Ni, VASP's U, which acts on other orbitals than our DFT code's, gave the d states 1 to 9 points more of the valence edge, in one made the lowest empty state another band's, and moved the d states' centre up by up to 0.4 eV and the anion's p down by up to 0.6 in the five where those were compared, while another choice of orbitals often changes a share by 10 to 60% of itself."}, "notes": ["Our DFT code projects the states on free atoms' orbitals, made orthogonal by Löwdin's method, and our own script averages over energy, so counts and shares are approximate.", "A shell's centre is the mean energy of the middle 80% of its filled states, over all its element's atoms, and its marks are the means around their 10% and 90% points. Its count includes its share of the bonds, so a formally empty shell has one too.", "What a shell has below the lowest energy that is counted, as in the 2s bands of N, O and F, is left out, so its count can be short.", "Energies are from the valence-band top, and states are counted down to −12 eV. A shell may have gaps between its marks, so its centre is a mean and needn't be a level. Weight in a distant band can pull a mark far out, and the centre too.", "The U lowers the filled states of the shell that it acts on and raises the empty ones, so these figures depend on its size.", "The shares of the highest filled and the lowest empty state are means over any states that are degenerate with them. Those within 0.3 eV can differ, since a flatter band nearby can outweigh that state.", "The rest of the states lies in shells that aren't named, such as most elements' outer s, or in no orbital, as between the atoms. Most metals' empty p shells aren't projected on, so their neighbours' counts and shares take in part of that weight.", "These states are calculated without spin–orbit coupling, which would split Ta 5d.", "The remaining notes are on the crystal's structure and ground state.", "In our tests on oxides, the gap in r²SCAN with a U missed measured ones by 0.5 eV on average, and was about as often too wide as too narrow.", "r²SCAN+U can choose the wrong magnetic order, or give one to a crystal that really has none."], "caution": "The crystal's structure or ground state is in some doubt; see the notes after the results.", "values": {"filled_shells": {"Ti 3d": {"electrons_per_atom": 2.4, "centre_eV": -1.53, "lower_mark_eV": -7.0, "upper_mark_eV": 0.0}, "Ta 5d": {"electrons_per_atom": 2.4, "centre_eV": -7.32, "lower_mark_eV": -8.5, "upper_mark_eV": -5.2}, "O 2p": {"electrons_per_atom": 5.1, "centre_eV": -6.02, "lower_mark_eV": -8.1, "upper_mark_eV": -4.5}}, "shares_within_0.3_eV_of_the_valence_band_top_percent": {"Ti 3d": 86, "Ta 5d": 7, "O 2p": 6, "the rest": 1}, "shares_within_0.3_eV_of_the_conduction_band_bottom_percent": {"Ta 5d": 72, "O 2p": 15, "Ti 3d": 7, "the rest": 6}, "shares_of_the_highest_filled_state_percent": {"Ti 3d": 87, "O 2p": 7, "Ta 5d": 5, "the rest": 1}, "shares_of_the_lowest_empty_state_percent": {"Ta 5d": 71, "O 2p": 13, "Ti 3d": 10, "the rest": 6}}, "structure": {"cell": {"a": 19.231, "b": 5.983, "c": 5.167, "beta": 90.61}, "sites": [["Mg", "8f", 0.2284, 0.1413, 0.253], ["Ti", "4e", 0, 0.1453, 0.25], ["Ta", "8f", 0.1182, 0.3348, 0.7513], ["O", "8f", 0.061, 0.129, 0.9006], ["O", "8f", 0.0737, 0.3925, 0.4155], ["O", "8f", 0.1878, 0.396, 0.0425], ["O", "8f", 0.192, 0.1458, 0.615]], "relaxed_in": "r²SCAN+U (U = 1.4 eV on Ti)", "starting_structure": "a calculated one from the Alexandria database"}, "ground_state": {"method": "r²SCAN+U", "program": "our DFT code", "energy_above_hull_meV_per_atom": 56, "magnetic_order": "antiferromagnetic"}, "notes_on_the_results": {"notes": ["The remaining notes are on the crystal's structure and ground state.", "The electrons with a U may settle in several states, and this is the lowest that a search found in this cell."]}, "run_times": {"this_property": ["Our DFT code, r²SCAN+U single point with density of states (26 atoms, 150 k-points, 1,100-point k-mesh for the density of states, spin-polarised): 8.7 min on 16 vCPUs (AMD EPYC)."]}}